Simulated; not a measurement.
{"formula": "LaRhIrO6", "space_group": "P-31c", "property": "band gap", "method": {"name": "HSE06, without phonons or spin–orbit coupling", "program": "dft", "known_error": "In our one test on a magnet of a 4d or 5d metal HSE06's gap was about 2 eV wider than the measured one, and in 44 magnetic insulators of 3d metals it missed by 0.7 eV on average."}, "notes": ["HSE06's band edges were sought on its k-mesh, at points where the ground state's bands lie at or near their edges, and where its own levels pointed to a narrower gap. So a place that symmetry doesn't fix is usually taken from those bands, and is only rough.", "HSE06 with spin–orbit coupling isn't set up here for magnets.", "Spin–orbit coupling, which is left out, may change this gap.", "Coordinates of k are in the reciprocal axes of the conventional cell.", "The remaining notes are on the crystal's structure and ground state.", "The magnetic orders were compared without spin–orbit coupling, which is strong on Rh and Ir, and can change which is lowest.", "r²SCAN can choose the wrong magnetic order, or give one to a crystal that really has none."], "caution": "Some of these results are doubtful; see the notes after them.", "structure": {"cell": {"a": 5.223, "c": 10.284}, "sites": [["La", "2b", 0, 0, 0], ["Rh", "2c", "1/3", "2/3", 0.25], ["Ir", "2d", "2/3", "1/3", 0.25], ["O", "12i", 0.007, 0.3706, 0.6461]], "relaxed_in": "r²SCAN", "starting_structure": "a calculated one from the Alexandria database"}, "values": {"band_gap_eV": 1.02, "gap_type": "indirect", "valence_top_at": "near k = (0.66, −0.33, 0.02)", "conduction_bottom_at": "A", "least_direct_gap_eV": 1.2, "least_direct_gap_at": "Γ", "band_gap_with_spin_orbit_eV": null}, "ground_state": {"method": "r²SCAN", "program": "dft", "energy_above_hull_meV_per_atom": 47, "band_gap_eV": 0.39, "band_gap_with_spin_orbit_eV": 0.36, "magnetic_order": "antiferromagnetic"}, "notes_on_the_results": {"notes": ["HSE06 can hold up moments and open a false gap in a compound of a 4d or 5d metal that is really a metal, as many ruthenates and molybdates are."]}, "run_times": {"this_property": ["HSE06 single point with band energies (18 atoms, 32 k-points, bands at 4 k-points, spin-polarised): 75 s on 16 vCPUs (AMD EPYC)."]}}